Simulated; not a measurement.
{"formula": "TiTaVO6", "space_group": "P4_2nm", "property": "band gap and magnetic moments under pressure", "method": {"name": "r²SCAN+U (U = 1.4 eV on Ti and 1 eV on V), from cells of slightly less and more volume with the shape and atoms relaxed, at 0 K", "program": "dft", "known_error": "In our tests of r²SCAN on nine mostly stiff crystals without moments, the gap's dE/d ln V was on average 1.0 eV from the measured one and its dE/dP 7 meV per GPa, though a soft crystal's error per GPa can be many times that, and those tests say nothing of a magnet's slopes."}, "notes": ["The slopes leave out spin–orbit coupling, which can change them.", "The remaining notes are on the crystal's structure and ground state.", "In our tests on oxides, the gap in r²SCAN with a U missed measured ones by 0.5 eV on average, and was about as often too wide as too narrow.", "r²SCAN+U can choose the wrong magnetic order, or give one to a crystal that really has none."], "structure": {"cell": {"a": 4.651, "c": 9.048}, "sites": [["Ti", "2a", 0, 0, 0], ["Ta", "2a", 0, 0, 0.3377], ["V", "2a", 0, 0, 0.6693], ["O", "4c", 0.1946, 0.1946, 0.1686], ["O", "4c", 0.1976, 0.1976, 0.84], ["O", "4c", 0.2012, 0.2012, 0.4989]], "relaxed_in": "r²SCAN+U (U = 1.4 eV on Ti and 1 eV on V)", "starting_structure": "a calculated one from the Alexandria database"}, "values": {"gap_slope_with_pressure_meV_per_GPa": -7.9, "gap_slope_with_log_volume_eV": 1.83, "least_direct_gap_slope_with_log_volume_eV": 1.75, "log_moment_slope_with_log_volume": 0.23, "hydrostatic_bulk_modulus_GPa": 233}, "ground_state": {"method": "r²SCAN+U", "program": "dft", "energy_above_hull_meV_per_atom": 4, "band_gap_eV": 1.34, "band_gap_with_spin_orbit_eV": 1.34, "magnetic_order": "antiferromagnetic"}, "notes_on_the_results": {"notes": ["With 2% less and more volume (steps of 0.02 in ln V), and the shape and atoms relaxed, in the same magnetic order, the pressure changes by +4.87 and −4.43 GPa, which is a bulk modulus of 233 GPa. Each 1% of volume changes a by 0.38% and c by 0.24%.", "The r²SCAN+U gap changes by −37 meV when squeezed and by +36 meV when stretched, so dE/d ln V is 1.83 eV and dE/dP is −7.9 meV per GPa.", "The least direct gap changes by −36 meV when squeezed and by +34 meV when stretched, so its dE/d ln V is 1.75 eV and its dE/dP is −7.5 meV per GPa.", "The integral of the spin density's size, which is 0.23 μB per atom, changes by −0.46% when squeezed and by +0.46% when stretched, so d ln m/d ln V is 0.23."]}, "run_times": {"this_property": ["r²SCAN+U relaxation in a fixed cell, 7 runs (36 atoms, 108 k-points, spin-polarised): from 95 s (2 steps) to 4.9 min (8 steps) on 16 vCPUs (AMD EPYC), summing to 20 min.", "r²SCAN+U single point with band energies, 3 runs (36 atoms, 108 k-points, spin-polarised): from 93 s (bands at 48 k-points) to 2.2 min (bands at 70 k-points) on 16 vCPUs (AMD EPYC), summing to 5.4 min.", "Together these used 6.9 vCPU-hours."]}}